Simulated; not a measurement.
{"formula": "CuWO3F2", "space_group": "P2_1/m", "property": "vacancy", "of": {"defect": "Cu vacancy", "charge": 0}, "method": {"name": "r²SCAN supercell, relaxed in a fixed cell", "program": "dft", "known_error": "In 25 pure metals the vacancy's energy was 0.3 eV from the measured one on average and up to 1.1 eV off, and five vacancies other than O's in compounds with a gap were 0.2 to 1.1 eV too low; no alloy or metallic compound was checked, and of magnetic compounds only two oxides, whose O vacancies were 0.3 and 0.9 eV too high."}, "notes": ["It is in an antiferromagnetic supercell of 84 atoms that repeats every 10.3 Å.", "In the compound the chemical potential of Cu is at most its element's, and wherever it is lower, the vacancy costs less by as much.", "Only the neutral defect was calculated, though in a crystal with a gap a charged one may cost less.", "The values leave out spin–orbit coupling.", "The remaining notes are on the crystal's structure and ground state.", "r²SCAN can choose the wrong magnetic order, or give one to a crystal that really has none."], "caution": "Some of these results are doubtful; see the notes after them.", "structure": {"cell": {"a": 3.689, "b": 9.606, "c": 5.218, "beta": 106.07}, "sites": [["Cu", "2a", 0, 0, 0], ["W", "2e", 0.2139, 0.25, 0.5307], ["O", "2e", 0.7445, 0.25, 0.6149], ["O", "4f", 0.1244, 0.1094, 0.3082], ["F", "4f", 0.3418, 0.1104, 0.8561]], "relaxed_in": "r²SCAN", "starting_structure": "a calculated one from the Materials Project"}, "values": {"formation_energy_with_its_atom_put_in_its_element_eV": 5.15, "the_same_with_no_atom_moved_eV": 6.26, "element_as": "fcc Cu (space group Fm-3m)", "change_of_net_moment_muB": null}, "ground_state": {"method": "r²SCAN", "program": "dft", "energy_above_hull_meV_per_atom": 0, "magnetic_order": "antiferromagnetic"}, "notes_on_the_results": {"notes": ["Relaxing moves the nearest atoms: 2 O by 0.03 Å outwards; 2 F by 0.38 Å outwards. The distances that shorten by 0.4 Å or more, to under 3.6 Å, are 2 Cu–F from 2.56 to 2.06 Å and 2 F–F from 3.69 to 3.11 Å.", "It has a net moment of 0.21 μB. This cell's electrons don't divide between the spins in whole numbers, as a lone defect's would, so its moment is unsure. The crystal's gap in r²SCAN is 1.91 eV, and the vacancy leaves 2.0 empty states in it, about 1.4 eV above the valence band, and 2.0 holes in the valence band or near it. Further empty levels lie down to about 0.2 eV under the conduction band. Electrons or holes crowd the band of so small a cell, and an estimate of that, 0.19 eV, has been taken off the energy. Even so, the vacancy's energy can lie 0.5 eV from a lone one's.", "Many real oxides, nitrides and halides trap a hole on one or two anions beside a cation's vacancy, and a functional without exact exchange tends to spread it. So such a vacancy's empty levels may lie much deeper in the gap, and nothing here shows that it is a shallow acceptor.", "A learned potential (PET-OMat) gave DFT its first guess, and found no other low minimum by pushing the atoms around this vacancy. Three further starting structures for DFT had a new bond between two of the vacancy's anions. Those gave no clearly lower form. Also relaxed: the same site from the undistorted crystal, 0.08 eV higher, but 0.11 eV lower without our estimates for crowded bands (its largest move is O's 0.34 Å); the same site from a starting structure with bonded anions, 3.65 eV higher (its largest move is O's 1.24 Å, its shortest new contact is O–O at 1.40 Å and its highest filled level lies about 0.8 eV above the valence band).", "The remaining notes are on the crystal's structure and ground state.", "Without a U, the gap in r²SCAN of a compound with moments on an open d shell can be several times too narrow."]}, "run_times": {"this_property": ["The learned potential PET-OMat, relaxations of a supercell with a vacancy (83 atoms, 1 defect position): 4.8 min on 16 vCPUs (AMD EPYC).", "r²SCAN relaxation in a fixed cell, 6 runs (8 k-points, spin-polarised): from 70 s (84 atoms, 7 steps) to 6.0 min (83 atoms, 27 steps) on 16 vCPUs (AMD EPYC), summing to 20 min.", "r²SCAN single point, 8 runs (spin-polarised): from 15 s (28 atoms, 54 k-points) to 98 s (83 atoms, 8 k-points) on 16 vCPUs (AMD EPYC), summing to 8.3 min.", "r²SCAN single point (28 atoms, 24 k-points, spin-polarised): 25 s on 4 vCPUs (AMD EPYC).", "Together these used 8.9 vCPU-hours.", "Its runs, timed or not, include those on the perfect crystal, but not any shared ones behind its element's energy."]}}